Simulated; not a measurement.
{"title": "Selective deposition: binding and first reactions of SiMe₃(NMe₂) [(dimethylamino)trimethylsilane] on hydroxylated wurtzite ZnO(0001), with 5.6 bridging OH per nm²", "notation": "A star marks what is bound to the surface. Me is methyl and NMe₂ is dimethylamido.", "series": [{"series": "Selective deposition: SiMe₃(NMe₂) [(dimethylamino)trimethylsilane] on each surface", "what_changes": "the surface"}, {"series": "Selective deposition: each inhibitor on hydroxylated wurtzite ZnO(0001), with 5.6 bridging OH per nm²", "what_changes": "the inhibitor"}], "method": {"slab": "The slab was cut from the bulk crystal, with 4 bilayers, of which the lowest 2 are held. It has one OH for every two top Zn, at places that were sought with the learned potential PET-MAD and ranked in r²SCAN+rVV10. Its back has H on half of the O, which fills its bands. For this record DFT relaxed all but the 54 held atoms of the slab's 114 (Zn₄₈H₁₂O₅₄), in a periodic cell of 11.17 by 11.17 Å at 120° (1.08 nm²) that is 32.5 Å high.", "dft": "Plane-wave PAW DFT, with a cutoff of 540 eV (around which the plane waves fade out), the Γ point alone, Gaussian smearing of 0.01 eV and a dipole correction. Each gas is one molecule in a box, at the same cutoff. Structures were converged on r²SCAN+rVV10's own forces, to 0.03 eV/Å unless a doubt says otherwise, by our optimiser, in which a learned potential only chooses the next point. Each energy is then a single point with a search for lower electronic states, magnetic ones included. The values in HSE06-D3(BJ), optB88-vdW, rev-vdW-DF2 and ωB97M-V are such single points on r²SCAN+rVV10's structures, and not those methods' own minima or saddles. ωB97M-V was run only where r²SCAN+rVV10 gives the slab a gap of over 1.2 eV in all the states concerned.", "search_for_poses": "Poses of the whole molecule were proposed by the learned potential PET-MAD-S 1.6.0 and another learned potential, from 240 starts and by brief heating. DFT relaxed 7 of the lowest. The bound state is the lowest that stayed whole, of those and of the reactions' own starts, and a lower one may exist.", "search_for_reactions": "The sorts of reaction were chosen by rule, from the molecule's groups and the face's sites. Each was searched with the potential PET-MAD (PET-MAD-S 1.6, learned from r²SCAN without spin), with D3(BJ) added, from many docked starts at a few sites of each kind and from the lowest poses, by climbing from half-made bonds and by driving them. A second search with a learned potential proposed further paths. DFT followed the likeliest paths of the likeliest sorts, going by their tops and by how firmly their products are held. A product is its own path's, and a lower one may lie at another site. A saddle has a negative curvature in DFT, and was followed down on both sides. No barrier was searched for between the gas, the bound state and a path's own start, unless its outcome or doubts say so. A lower path, or another reaction altogether, may exist.", "warnings": "The optimiser's points go through the program's interface for dynamics, which can warn of a trajectory's energy whenever the search jumps to an unrelated structure. A real change of electronic state at a given structure shows against its single point, and is then listed as a doubt.", "states": "All of these are r²SCAN+rVV10's, unless a key names another method. An atom's number is its place in the cell, and a bonded neighbour is any atom within about 1.3 times the sum of the covalent radii, which at a saddle can be a mere contact. Energies count from the surface before the step, with any arriving gas far away. An imaginary wavenumber is from DFT's curvature along a direction that the optimiser's model gave, so its size is a lower limit. A slab's gap and edges are those of the whole thin slab at its k-points, surface states and underside included, so they aren't the material's own. Where a molecule has no bound empty level, its LUMO is a state of its box. The dipole is the whole cell's, and is positive where its positive end is on top. Positions are those of the molecule and the atoms that hold it, with the vacuum along +z."}, "known_errors": ["This method's transition states missed our check against measurements: r²SCAN+rVV10 put 18 of 19, mostly of small molecules on silicon and metals, lower against the gas than experiments do, and was off by 0.38 eV on average (76% of their mean size, or 3.7 decades in a rate at 250 °C), and rev-vdW-DF2 by 0.30 eV (59%). A second check judged r²SCAN+rVV10's mean errors by pass marks that we fixed beforehand. Its measurements are mostly of small molecules, and its desorptions mostly of weakly bound ones, near 200 K. The 55 free-energy barriers to desorption from metals were 22% off, mostly too high, which passes, but is no better than guessing one value for all (rev-vdW-DF2 was 30% off, mostly too low, and misses). Without Au and Ag r²SCAN+rVV10's error is 32%, which would miss. The 31 on bare oxides and graphite were 18% off, which passes (rev-vdW-DF2 was 29% off, and misses). The 20 prefactors of desorption were 1.5 decades off, mostly too high, which only just passes, but is no better than guessing one value for all. The 16 free-energy barriers to a first reaction on metals were 26% off, mostly too low, which misses (rev-vdW-DF2 was 26% off, mostly too low, and misses). The 14 free-energy barriers to a layer's decomposition on metals were 51% off, mostly too high, which misses, and is no better than guessing one value for all (rev-vdW-DF2 was 50% off, and misses). The worst was four times too high, in a perfect layer that left its fragments no free site, and 3 more layers gave no value. The 10 chances that a precursor reacts at a collision were 4.2 decades off, too high in 8, which misses, and is no better than guessing one value for all (rev-vdW-DF2 was 4.0 decades off, too high in 8, and misses). About half of those references are our estimates from the dose that saturates a face, whereas the calculation is for its best site. The 12 chances that H₂ or CH₄ reacts at a collision with a metal were 1.6 decades off, too high in 12, which passes (rev-vdW-DF2 was 1.0 decades off, too high in 10, and passes). The 43 full layers' densities were 27% off, which misses. On metals the outcome was right for 42 of 43 molecules that react on heating, and 18 of 27 that leave whole, which misses. Another 5 of its slowest cases hadn't ended. No rate was checked for a precursor of Mo, Ru or Hf, on a native oxide, or for any precursor on a layer.", "In r²SCAN+rVV10, 39 bound states moved by 0.02 eV on average (1% of the binding), and by 0.2 eV at most. The tops of 34 fastest reactions moved by 0.11 eV (11% of the barrier): four were lower by 0.1 to 0.5 eV, and three were higher, the worst by 0.8 and 1.2 eV. Once a slower reaction's top fell by 0.5 eV, which made it the fastest. Both searches share their potentials and their rules for sites, so they can miss the same path.", "Outside the rates, energies are electronic ones, extrapolated to no smearing, with no zero-point, thermal or entropy terms and no spin–orbit coupling. They hold for this slab and coverage, and the slab's size wasn't varied for this case.", "The face is one ideal slab, without steps, defects or impurities other than any that its description names, and it carries one such molecule in each cell.", "These are calculated steps on ideal slabs, and no forecast of whether or where a film grows, even where the methods agree. A rule that we built on such steps called 22 of 50 published cases of selective deposition rightly (44%), where always saying “no selectivity” gets 25."], "doubts": ["The slab is undoped, so the field of the crystal's spontaneous polarisation isn't screened by carriers.", "Some of these results are doubtful; see the notes after them."], "binding": {"value": {"quantity": "adsorption energy, which is negative where it binds. With its sign turned it's the barrier to desorption, if none lies in the way of adsorption", "eV": {"r²SCAN+rVV10": -1.01, "HSE06-D3(BJ)": -0.93, "optB88-vdW": -0.89, "rev-vdW-DF2": -0.62, "ωB97M-V": -0.98}, "agreement": "The slab's 5 methods with dispersion agree on the sign, and span 0.39 eV, or 39% of r²SCAN+rVV10's value."}, "relaxed_poses_above_the_lowest_in_r²SCAN+rVV10_eV": "0.00, 0.01, 0.05, 0.11, 0.20, 0.21, 0.36. These are the relaxations' own energies, before any search for a lower magnetic state.", "held_by": "1 bond between its N and the face's Zn", "shortest_distances_Å": {"its N to the face's Zn": 2.3}, "its_most_stretched_bond": "Si–N, by 4%", "states": {"the surface alone": {"bonded_neighbours_Å": {"Zn91": "O87 1.98, O79 2.05, O82 2.05, O105 2.20, O108 2.21", "Zn97": "O85 1.94, O88 1.94, O79 1.95, O103 2.09"}, "bader_charges_e": {"Zn91": 1.34, "Zn97": 1.29}, "gap_eV": {"r²SCAN+rVV10": 1.57, "HSE06-D3(BJ)": 2.86}, "band_edges_from_the_vacuum_eV": {"r²SCAN+rVV10": {"highest_filled": -4.23, "lowest_empty": -2.67}, "HSE06-D3(BJ)": {"highest_filled": -4.99, "lowest_empty": -2.13}}, "dipole_e_Å": 0.35}, "the free molecule": {"bonded_neighbours_Å": {"Si115": "N129 1.73, C116 1.87, C120 1.87, C124 1.88", "H127": "C124 1.09", "N129": "C128 1.45, C130 1.45, Si115 1.73"}, "bader_charges_e": {"Si115": 3.02, "H127": -0.01, "N129": -1.51}, "homo_lumo_gap_eV": {"r²SCAN+rVV10": 4.76, "HSE06-D3(BJ)": 5.12}}, "the bound molecule": {"bonded_neighbours_Å": {"Zn91": "O79 1.96, O87 1.98, O82 1.98, N129 2.30", "Zn97": "O85 1.92, O88 1.94, O79 2.00, O103 2.09", "Si115": "N129 1.80, C116 1.85, C124 1.86, C120 1.88", "H127": "C124 1.09", "N129": "C130 1.48, C128 1.48, Si115 1.80, Zn91 2.30"}, "bader_charges_e": {"Zn91": 1.27, "Zn97": 1.29, "Si115": 2.99, "H127": 0.02, "N129": -1.45, "sum over the atoms from the gas": 0.02}, "gap_eV": {"r²SCAN+rVV10": 1.59, "HSE06-D3(BJ)": 2.89}, "dipole_e_Å": 0.6}}, "vibrations": {"method": "r²SCAN+rVV10, harmonic, with imaginary wavenumbers written as negative", "moving_atoms": "C5H15NSi", "zero_point_energy_less_the_reactants_eV": 0.06, "wavenumbers_per_cm": [3104, 3102, 3098, 3093, 3091, 3083, 3080, 3075, 3046, 3027, 3017, 3003, 3001, 2971, 2949, 1503, 1491, 1489, 1475, 1460, 1456, 1450, 1446, 1443, 1440, 1430, 1419, 1281, 1271, 1268, 1247, 1173, 1134, 1110, 1047, 924, 857, 851, 850, 772, 757, 693, 691, 677, 669, 593, 427, 367, 340, 314, 292, 254, 243, 238, 217, 202, 200, 177, 160, 143, 125, 96, 85, 70, 64, 41]}, "positions_Å": "O79 1.81 -0.09 15.01; O82 1.80 3.23 15.03; O85 4.57 -1.79 14.76; O87 -1.07 1.58 14.96; O88 4.38 1.60 14.63; Zn91 0.84 1.55 15.46; Zn97 3.79 -0.12 15.31; O103 5.32 0.00 16.72; Si115 1.76 0.83 18.82; C116 3.29 1.87 18.80; H117 3.69 1.97 17.79; H118 3.13 2.88 19.21; H119 4.06 1.39 19.41; C120 1.07 0.78 20.56; H121 1.87 0.51 21.25; H122 0.28 0.03 20.68; H123 0.67 1.74 20.89; C124 2.15 -0.91 18.29; H125 1.28 -1.47 17.95; H126 2.57 -1.46 19.14; H127 2.90 -0.94 17.49; C128 0.41 3.03 17.99; N129 0.54 1.58 17.74; C130 -0.77 0.95 17.97; H131 0.15 3.25 19.04; H132 -0.38 3.45 17.36; H133 1.35 3.54 17.74; H134 -1.12 1.08 19.00; H135 -0.72 -0.12 17.74; H136 -1.52 1.40 17.31"}, "reactions": [{"sort": "scission of its Si–NMe₂ bond", "equation": "SiMe₃(NMe₂) → SiMe₃* + NMe₂*", "outcome": "DFT's search first gave a path at whose start the molecule had already made a five-fold adduct with the face. DFT drove that back, to a minimum at about -0.79 eV in r²SCAN+rVV10, and the saddle on that way is the one given. The rest of the path has a saddle 0.09 eV lower in r²SCAN+rVV10, and any doubts or notes on a saddle are that part's. The other proposed paths weren't followed again. The product has a lower form, which a learned potential found and DFT relaxed, and the way to it wasn't calculated. The reaction energy is that form's.", "doubts": ["Some of these results are doubtful; see the notes after them."], "values": [{"quantity": "barrier, from the bound molecule to the highest saddle", "eV": {"r²SCAN+rVV10": 0.71, "HSE06-D3(BJ)": 0.64, "optB88-vdW": 0.59, "rev-vdW-DF2": 0.56}, "agreement": "The slab's 4 methods with dispersion span 0.15 eV, or 21% of r²SCAN+rVV10's value."}, {"quantity": "energy of the highest saddle, from the reactants apart", "eV": {"r²SCAN+rVV10": -0.29, "HSE06-D3(BJ)": -0.29, "optB88-vdW": -0.3, "rev-vdW-DF2": -0.06}, "agreement": "The slab's 4 methods with dispersion agree on the sign, and span 0.24 eV, or 83% of r²SCAN+rVV10's value."}, {"quantity": "reaction energy with all the products on the surface, from the reactants apart", "eV": {"r²SCAN+rVV10": -1.89, "HSE06-D3(BJ)": -2.0, "optB88-vdW": -1.82, "rev-vdW-DF2": -1.59}, "agreement": "The slab's 4 methods with dispersion agree on the sign, and span 0.41 eV, or 22% of r²SCAN+rVV10's value."}], "notes": ["Where two minima follow each other on the path, the saddle between them wasn't located. They can differ in conformation or in bonding."], "states": [{"state": "the saddle", "lengths_Å": {"O105–Si115": 3.44}, "imaginary_wavenumber_per_cm": 40, "bonded_neighbours_Å": {"O105": "H111 0.97, Zn91 1.90", "Si115": "N129 1.85, C116 1.87, C120 1.87, C124 1.88"}, "bader_charges_e": {"O105": -1.25, "Si115": 2.97}, "gap_eV": {"r²SCAN+rVV10": 1.65, "HSE06-D3(BJ)": 2.91}, "dipole_e_Å": -0.02}, {"state": "the settled product", "bonded_neighbours_Å": {"Zn102": "O90 2.00, O85 2.03, O84 2.12, O106 2.30, N129 2.14", "O105": "Si115 1.62, Zn91 1.93", "Si115": "O105 1.62, C116 1.87, C124 1.87, C120 1.88", "N129": "C130 1.45, C128 1.46, Zn99 2.06, Zn102 2.14"}, "bader_charges_e": {"Zn102": 1.29, "O105": -1.54, "Si115": 3.06, "N129": -1.15}, "gap_eV": {"r²SCAN+rVV10": 1.37, "HSE06-D3(BJ)": 2.47}, "dipole_e_Å": -0.21}], "positions_Å": {"the saddle": "Zn91 0.91 1.57 15.56; Zn99 -1.93 3.16 15.48; O105 1.53 1.42 17.34; H111 1.16 0.57 17.60; Si115 -0.50 3.75 18.86; C116 -0.22 2.40 20.11; H117 0.20 1.51 19.63; H118 0.51 2.77 20.83; H119 -1.12 2.12 20.66; C120 1.16 4.19 18.11; H121 1.92 3.76 18.77; H122 1.33 5.27 18.04; H123 1.35 3.70 17.16; C124 -1.07 5.26 19.83; H125 -1.45 6.10 19.23; H126 -0.21 5.62 20.39; H127 -1.85 5.01 20.55; C128 -2.21 1.82 17.96; N129 -1.86 3.24 17.73; C130 -3.09 4.05 18.00; H131 -1.34 1.18 17.81; H132 -2.99 1.51 17.26; H133 -2.61 1.66 18.97; H134 -2.94 5.09 17.69; H135 -3.36 4.03 19.06; H136 -3.93 3.62 17.44", "the settled product": "Zn91 0.82 1.59 15.53; Zn99 -2.01 3.33 15.46; Zn102 3.78 -3.52 15.69; O105 0.52 1.25 17.40; Si115 1.49 0.89 18.65; C116 0.55 1.08 20.25; H117 0.24 2.11 20.40; H118 -0.35 0.46 20.25; H119 1.16 0.79 21.12; C120 2.12 -0.88 18.54; H121 1.29 -1.59 18.51; H122 2.76 -1.15 19.39; H123 2.72 -1.05 17.63; C124 2.98 2.03 18.65; H125 2.67 3.08 18.64; H126 3.59 1.84 17.76; H127 3.62 1.88 19.52; C128 -1.08 4.18 17.99; N129 -2.16 4.59 17.09; C130 -3.34 4.75 17.92; H131 -0.15 3.98 17.46; H132 -1.34 3.25 18.52; H133 -0.88 4.94 18.76; H134 -3.15 5.45 18.74; H135 -3.69 3.80 18.36; H136 -4.17 5.18 17.35"}, "notes_on_the_results": {"doubts": ["Its top has no imaginary vibration among the atoms that were moved, so it's very flat, or needs more of the face to move.", "Its top is that of an earlier step, on the one way that DFT traced back from its path's start, and another way might be lower.", "By the path's end, O105–H111 parted too. The energies include that.", "At saddle 2 none of the step's own bonds is clearly forming or breaking: each is either well beyond a bond's length or little changed by the unstable mode, in which H112 moves most. So it's either a very loose saddle or that of another motion on the way, such as a group's turning. Values that rest on it are this path's, and a better path may lie lower."]}}, {"sort": "exchange of its NMe₂ with the face's O–H", "equation": "O–H* + SiMe₃(NMe₂) → O–SiMe₃* + HNMe₂", "reacting_bonds": {"where_the_path's_search_began": "at an OH bonded to three Zn, with the proton of a neighbour, an OH bonded to three Zn", "bonds_to_form": ["H109–N129", "Si115–O106"], "bonds_to_break": ["O103–H109"], "pairs_that_the_search_drew_together": ["H112–O103"], "bonds_free_to_break_or_stay": ["Si115–N129", "O106–H112"]}, "outcome": "One saddle was found on the path. Another proposed path has a saddle 0.42 eV lower in r²SCAN+rVV10, but was passed over, as its product was poorer or its other stages higher or not found. The product has a lower form, which a learned potential found and DFT relaxed, and the way to it wasn't calculated.", "values": [{"quantity": "barrier, from the bound molecule to the highest saddle", "eV": {"r²SCAN+rVV10": 1.05, "HSE06-D3(BJ)": 0.94, "optB88-vdW": 0.92, "rev-vdW-DF2": 0.8}, "agreement": "The slab's 4 methods with dispersion span 0.25 eV, or 24% of r²SCAN+rVV10's value."}, {"quantity": "energy of the highest saddle, from the reactants apart", "eV": {"r²SCAN+rVV10": 0.04, "HSE06-D3(BJ)": 0.01, "optB88-vdW": 0.02, "rev-vdW-DF2": 0.18}, "agreement": "The slab's 4 methods with dispersion agree on the sign, and span 0.17 eV, about a value near zero."}, {"quantity": "reaction energy with all the products on the surface, from the reactants apart", "eV": {"r²SCAN+rVV10": -1.5, "HSE06-D3(BJ)": -1.63, "optB88-vdW": -1.56, "rev-vdW-DF2": -1.3}, "agreement": "The slab's 4 methods with dispersion agree on the sign, and span 0.33 eV, or 22% of r²SCAN+rVV10's value."}, {"quantity": "reaction energy with the by-product in the gas, from the reactants apart", "eV": {"r²SCAN+rVV10": -0.9, "HSE06-D3(BJ)": -1.05, "optB88-vdW": -0.93, "rev-vdW-DF2": -0.81}, "agreement": "The slab's 4 methods with dispersion agree on the sign, and span 0.24 eV, or 27% of r²SCAN+rVV10's value."}, {"quantity": "the same, with the product in its settled form", "eV": {"r²SCAN+rVV10": -1.03, "HSE06-D3(BJ)": -1.12, "optB88-vdW": -1.01, "rev-vdW-DF2": -0.87}, "agreement": "The slab's 4 methods with dispersion agree on the sign, and span 0.25 eV, or 24% of r²SCAN+rVV10's value."}, {"quantity": "desorption energy of the by-product, which includes the surface's relaxation afterwards, with no barrier searched for", "eV": {"r²SCAN+rVV10": 0.6, "HSE06-D3(BJ)": 0.58, "optB88-vdW": 0.63, "rev-vdW-DF2": 0.5}, "agreement": "The slab's 4 methods with dispersion agree on the sign, and span 0.13 eV, or 22% of r²SCAN+rVV10's value."}], "states": [{"state": "the saddle", "is": "a saddle", "energy_eV": 0.04, "lengths_Å": {"H109–N129": 1.42, "Si115–O106": 1.74, "O103–H109": 1.13, "H112–O103": 1.87, "Si115–N129": 2.13, "O106–H112": 0.98}, "angles_deg": {"O103–H109–N129": 165, "Si115–N129–H109": 111, "N129–Si115–O106": 80, "H112–O106–Si115": 109}, "imaginary_wavenumber_per_cm": 376, "bonded_neighbours_Å": {"O103": "H109 1.13, Zn92 2.04, Zn97 2.10, Zn95 2.25", "O106": "H112 0.98, Si115 1.74, Zn102 2.02", "H109": "O103 1.13", "H112": "O106 0.98", "Si115": "O106 1.74, C116 1.89, C120 1.90, C124 1.96, N129 2.13", "N129": "C130 1.45, C128 1.46, Si115 2.13"}, "bader_charges_e": {"O103": -1.28, "O106": -1.43, "H109": 0.56, "H112": 0.6, "Si115": 3.03, "N129": -1.24}, "gap_eV": {"r²SCAN+rVV10": 0.91, "HSE06-D3(BJ)": 1.91}, "dipole_e_Å": -0.35, "other_bonds_since_the_reactants": "Zn92–O106 and Zn94–O106 parted"}, {"state": "the path's end", "is": "a minimum", "energy_eV": -1.5, "lengths_Å": {"H109–N129": 1.02, "Si115–O106": 1.62, "O103–H109": 2.06, "H112–O103": 0.98, "Si115–N129": 4.68, "O106–H112": 1.95}, "bonded_neighbours_Å": {"O103": "H112 0.98, Zn97 2.04, Zn92 2.06", "O106": "Si115 1.62, Zn102 1.92", "H109": "N129 1.02", "H112": "O103 0.98", "Si115": "O106 1.62, C116 1.87, C120 1.88, C124 1.89", "N129": "H109 1.02, C128 1.44, C130 1.44"}, "bader_charges_e": {"O103": -1.26, "O106": -1.55, "H109": 0.41, "H112": 0.59, "Si115": 3.06, "N129": -1.08}, "gap_eV": {"r²SCAN+rVV10": 1.56, "HSE06-D3(BJ)": 2.71}, "dipole_e_Å": -0.31, "other_bonds_since_the_reactants": "Zn92–O106, Zn94–O106 and Zn95–O103 parted"}, {"state": "the surface after the step", "is": "a minimum", "lengths_Å": {"Si115–O106": 1.61, "H112–O103": 0.97, "O106–H112": 2.13}, "bonded_neighbours_Å": {"O103": "H112 0.97, Zn97 2.03, Zn92 2.05", "O106": "Si115 1.61, Zn102 1.92", "H112": "O103 0.97", "Si115": "O106 1.61, C116 1.87, C120 1.88, C124 1.88"}, "bader_charges_e": {"O103": -1.25, "O106": -1.55, "H112": 0.57, "Si115": 3.06}, "gap_eV": {"r²SCAN+rVV10": 1.6, "HSE06-D3(BJ)": 2.91}, "band_edges_from_the_vacuum_eV": {"r²SCAN+rVV10": {"highest_filled": -5.2, "lowest_empty": -3.6}, "HSE06-D3(BJ)": {"highest_filled": -6.03, "lowest_empty": -3.12}}, "dipole_e_Å": -0.23, "other_bonds_since_the_reactants": "Zn92–O106, Zn94–O106 and Zn95–O103 parted"}, {"state": "the settled product", "bonded_neighbours_Å": {"O103": "H112 0.96, Zn97 2.09, Zn92 2.17, Zn95 2.17", "O106": "Si115 1.63, Zn102 2.08, Zn92 2.29", "H112": "O103 0.96", "Si115": "O106 1.63, C124 1.88, C116 1.88, C120 1.88"}, "bader_charges_e": {"O103": -1.25, "O106": -1.54, "H112": 0.56, "Si115": 3.05}, "gap_eV": {"r²SCAN+rVV10": 1.6, "HSE06-D3(BJ)": 2.9}, "dipole_e_Å": 0.13}]}], "rates": {"about": "Rates are by transition-state theory, from each named method's energies on r²SCAN+rVV10's structures, with a value for each temperature. The spread is the range of the methods' logarithms. rev-vdW-DF2 and optB88-vdW are close kin, so their agreement shows little. Gases are ideal, with their translation, rigid rotation, symmetry number and spin. Calculated vibrations are r²SCAN+rVV10's harmonic ones, of the whole molecule and of the surface's light atoms that it engages. A small imaginary one counts as real, and any under 50 cm⁻¹ is raised to that. Estimated vibrations come from a rule of ours, which turns a gas's rigid motions into soft vibrations and is fitted to calculated ones, so their prefactors are only typical ones. On 919 calculated states, most of them outside that fit, it misses the free energy's thermal part by 12% on average (about 13-fold in a rate at 280 °C), and by far more with bulky ligands, so it's shifted to match a like calculated state where there is one. Every site is taken to cover 0.2 nm², to match the calculated one, to ignore its neighbours and to trap each molecule that strikes it while it's empty. Desorption follows from that by detailed balance. “At once” marks a constant over kT/h, about 10¹³ s⁻¹, where this theory fails and no spread is given. A reaction's rate is how fast an unreacted site is converted for good, if that were its only reaction. A product can fall back until its by-product leaves, or until a further step uses it up, which is assumed to take a second. Only the time that a site spends unreacted is counted, so a rate can exceed that step's. The rate includes the wait for a molecule, so it can't exceed the collisions, and methods that all reach that limit may still differ on the barrier. Tunnelling, other conformers and a weakly bound molecule's free gliding are left out, so the spread isn't the whole error. These are single steps on an ideal face, and not rates of growth.", "celsius": [150, 250, 350, 450], "gas_pressure_Pa": 10, "log10_collisions_with_a_site_per_second": [4.4, 4.3, 4.3, 4.3], "the_whole_molecule": {"vibrations": "calculated", "entropy_of_adsorption_J_per_mol_K_at_250_C_and_1_bar": -209, "desorption": {"log10_prefactor_per_second_at_250_C": 19.0, "arrhenius_activation_energy_eV_at_250_C": {"r²SCAN+rVV10": 0.89, "optB88-vdW": 0.78, "HSE06-D3(BJ)": 0.82, "ωB97M-V": 0.87}, "log10_rate_constant_per_second": {"r²SCAN+rVV10": [8.4, 10.4, 11.8, 12.8], "rev-vdW-DF2": ["at once", "at once", "at once", "at once"], "optB88-vdW": [9.7, 11.5, 12.7, "at once"], "HSE06-D3(BJ)": [9.2, 11.1, 12.4, "at once"], "ωB97M-V": [8.7, 10.7, 12.0, 12.9]}}, "log10_share_of_sites_taken_if_it_did_not_react": {"r²SCAN+rVV10": [-4.0, -6.1, -7.5, -8.5], "rev-vdW-DF2": [-8.6, -9.8, -10.6, -11.2], "optB88-vdW": [-5.3, -7.2, -8.4, -9.3], "HSE06-D3(BJ)": [-4.9, -6.8, -8.1, -9.0], "ωB97M-V": [-4.3, -6.3, -7.7, -8.7], "spread": [4.6, 3.7, 3.1, 2.7]}}, "reactions": [{"equation": "SiMe₃(NMe₂) → SiMe₃* + NMe₂*", "note": "By r²SCAN+rVV10 at 450 °C its product mostly falls back, so its rate rests on the assumed further step, and would be higher if that is quicker.", "vibrations": "calculated and estimated", "over_its_transition_state_from_the_bound_molecule": {"log10_prefactor_per_second_at_250_C": 11.6, "arrhenius_activation_energy_eV_at_250_C": {"r²SCAN+rVV10": 0.67, "rev-vdW-DF2": 0.52, "optB88-vdW": 0.55, "HSE06-D3(BJ)": 0.6}, "log10_rate_constant_per_second": {"r²SCAN+rVV10": [3.7, 5.2, 6.2, 7.0], "rev-vdW-DF2": [5.5, 6.7, 7.5, 8.0], "optB88-vdW": [5.1, 6.4, 7.2, 7.8], "HSE06-D3(BJ)": [4.5, 5.9, 6.8, 7.5], "spread": [1.8, 1.5, 1.3, 1.0]}}, "log10_reverse_rate_constant_per_second": {"r²SCAN+rVV10": [-6.6, -3.0, -0.5, 1.2], "rev-vdW-DF2": [-5.8, -2.4, 0.0, 1.7], "optB88-vdW": [-5.7, -2.3, 0.1, 1.7], "HSE06-D3(BJ)": [-7.9, -4.1, -1.5, 0.4], "spread": [2.2, 1.8, 1.6, 1.3]}, "log10_rate_of_first_reaching_its_product_per_site_per_second": {"r²SCAN+rVV10": [-0.3, -0.9, -1.3, -1.5], "rev-vdW-DF2": [-3.1, -3.1, -3.2, -3.2], "optB88-vdW": [-0.2, -0.8, -1.2, -1.5], "HSE06-D3(BJ)": [-0.3, -0.9, -1.3, -1.5], "spread": [2.9, 2.3, 2.0, 1.7]}, "log10_rate_per_site_per_second_if_it_were_the_only_reaction": {"r²SCAN+rVV10": [-0.3, -0.9, -1.4, -2.8], "rev-vdW-DF2": [-3.1, -3.2, -3.5, -4.8], "optB88-vdW": [-0.2, -0.8, -1.5, -3.2], "HSE06-D3(BJ)": [-0.3, -0.9, -1.3, -2.1], "spread": [2.9, 2.4, 2.2, 2.7]}}, {"equation": "O–H* + SiMe₃(NMe₂) → O–SiMe₃* + HNMe₂", "vibrations": "calculated and estimated", "over_its_transition_state_from_the_bound_molecule": {"log10_prefactor_per_second_at_250_C": 11.6, "log10_rate_constant_per_second": {"r²SCAN+rVV10": [0.3, 2.5, 4.0, 5.0], "rev-vdW-DF2": [3.2, 4.9, 5.9, 6.7], "optB88-vdW": [1.9, 3.8, 5.0, 5.9], "HSE06-D3(BJ)": [1.6, 3.5, 4.8, 5.8], "spread": [2.9, 2.4, 1.9, 1.7]}}, "log10_rate_per_site_per_second_if_it_were_the_only_reaction": {"r²SCAN+rVV10": [-3.6, -3.6, -3.5, -3.5], "rev-vdW-DF2": [-5.3, -5.0, -4.7, -4.5], "optB88-vdW": [-3.5, -3.4, -3.4, -3.4], "HSE06-D3(BJ)": [-3.3, -3.3, -3.3, -3.3], "spread": [2.0, 1.7, 1.4, 1.2]}}]}, "notes_on_the_results": {"doubts": ["The face has rearranged under the bound molecule, in that 4 of its Zn–O bonds parted. The binding includes that, and no barrier to it was searched for."]}, "run_times": ["placing of the adsorbate's starts, by geometry alone: 5 s on 4 vCPUs (AMD EPYC).", "relaxations with a learned potential, and not DFT, 2 runs (136 atoms): 2 to 38 s each on one shared H100.", "anneals by molecular dynamics, and relaxations with a learned potential, and not DFT, 3 runs (126 to 136 atoms): 33 to 87 s each on one shared H100.", "search for poses with the learned potential PET-MAD-S 1.6.0 and D3 (136 atoms): 1,880 s on 16 vCPUs (AMD EPYC).", "r²SCAN+rVV10 relaxation, with the learned potential PET-MAD choosing the steps, 15 runs (114 to 136 atoms): 35 to 298 s each on 16 vCPUs (AMD EPYC, Intel Xeon).", "r²SCAN+rVV10 single point, with a search for lower electronic states, 20 runs (114 to 136 atoms): 44 to 219 s each on 16 vCPUs (AMD EPYC, Intel Xeon).", "r²SCAN+rVV10 relaxation of a molecule in the DFT code, with the learned potential PET-MAD choosing the steps, 2 runs (10 to 22 atoms): 37 to 64 s each on 8 vCPUs (AMD EPYC, Intel Xeon).", "r²SCAN+rVV10 single point of a molecule in the DFT code, with a search for lower electronic states, 2 runs (10 to 22 atoms): 38 to 68 s each on 8 vCPUs (AMD EPYC, Intel Xeon).", "search for the step's paths with the learned potential PET-MAD and D3(BJ), 2 runs (136 atoms): 4,599 to 12,655 s each on 16 vCPUs (AMD EPYC, Intel Xeon).", "first guesses at the step's saddles with the learned potential PET-MAD and D3(BJ), 2 runs (136 atoms): 569 to 945 s each on 16 vCPUs (AMD EPYC).", "searches for saddles and their ends with a learned potential, and not DFT, 6 runs (136 atoms): 25 to 627 s each on one shared H100.", "turning groups about their bonds, with no energies, 2 runs: 4 s each on 4 vCPUs (AMD EPYC).", "checks of the proposed structures with the learned potential PET-MAD and D3(BJ), 2 runs (136 atoms): 157 to 1,490 s each on 8 vCPUs (AMD EPYC, Intel Xeon).", "r²SCAN+rVV10 search for saddles and their ends in the DFT code, with the learned potential PET-MAD choosing the steps, 2 runs (136 atoms): 1,192 to 1,412 s each on 32 vCPUs (AMD EPYC).", "rev-vdW-DF2 single point, with a search for lower electronic states, 5 runs (114 to 136 atoms): 44 to 117 s each on 16 vCPUs (AMD EPYC, Intel Xeon).", "optB88-vdW single point, with a search for lower electronic states, 5 runs (114 to 136 atoms): 48 to 187 s each on 16 vCPUs (AMD EPYC, Intel Xeon).", "HSE06-D3(BJ) single point, with a search for lower electronic states, 4 runs (126 to 136 atoms): 223 to 779 s each on 16 vCPUs (AMD EPYC, Intel Xeon).", "ωB97M-V single point, with a search for lower electronic states, 4 runs (126 to 136 atoms): 527 to 2,040 s each on 16 vCPUs (AMD EPYC, Intel Xeon).", "rev-vdW-DF2 single point of a molecule in the DFT code, with a search for lower electronic states, 2 runs (10 to 22 atoms): 22 to 43 s each on 8 vCPUs (AMD EPYC, Intel Xeon).", "optB88-vdW single point of a molecule in the DFT code, with a search for lower electronic states, 2 runs (10 to 22 atoms): 22 to 44 s each on 8 vCPUs (AMD EPYC, Intel Xeon).", "HSE06-D3(BJ) single point of a molecule in the DFT code, with a search for lower electronic states (22 atoms): 11 s on one H200.", "HSE06-D3(BJ) single point, with a search for lower electronic states (114 atoms): 12 s on one H200.", "rev-vdW-DF2 single points on 5 structures in the DFT code, with a search for lower electronic states (136 atoms): 234 s on 16 vCPUs (AMD EPYC).", "optB88-vdW single points on 5 structures in the DFT code, with a search for lower electronic states (136 atoms): 632 s on 16 vCPUs (Intel Xeon).", "HSE06-D3(BJ) single points on 5 structures in the DFT code, with a search for lower electronic states (136 atoms): 1,031 s on 16 vCPUs (AMD EPYC).", "HSE06-D3(BJ) single point of a molecule in the DFT code, with a search for lower electronic states (10 atoms): 54 s on 8 vCPUs (Intel Xeon).", "rev-vdW-DF2 single points on 4 structures in the DFT code, with a search for lower electronic states (136 atoms): 176 s on 16 vCPUs (AMD EPYC).", "optB88-vdW single points on 4 structures in the DFT code, with a search for lower electronic states (136 atoms): 614 s on 16 vCPUs (Intel Xeon).", "HSE06-D3(BJ) single points on 4 structures in the DFT code, with a search for lower electronic states (136 atoms): 2,435 s on 16 vCPUs (Intel Xeon).", "r²SCAN+rVV10 force constants by finite differences in the DFT code, 10 runs (114 to 136 atoms): 569 to 2,396 s each on 16 vCPUs (AMD EPYC, Intel Xeon).", "r²SCAN+rVV10 force constants by finite differences in the DFT code (22 atoms): 930 s on 8 vCPUs (AMD EPYC).", "ωB97M-V single point, with a search for lower electronic states (114 atoms): 25 s on one H200.", "ωB97M-V single point of a molecule in the DFT code, with a search for lower electronic states (22 atoms): 17 s on one H200.", "r²SCAN+rVV10 search for saddles and their ends in the DFT code, with the learned potential PET-MAD choosing the steps (136 atoms): 2,922 s on 16 vCPUs (Intel Xeon)."]}